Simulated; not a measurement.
{"formula": "CaLa2Ni3Pt6", "space_group": "R-3m", "property": "relaxed structure and formation energy", "method": {"name": "r²SCAN", "program": "our DFT code", "known_error": "On magnetic metals in our tests, it missed measured formation enthalpies by 0.08 eV per atom and volumes by 2% on average. Its competing phases and elements may have used any of our builds. Put on one zero, their energies agreed within 0.13 meV per atom in nine of ten, but about one magnetic run in fifty ended in another state."}, "notes": ["A learned potential took the relaxation's first steps, and DFT finished it. No distortion of lower symmetry was looked for, except any that an order of spins or orbitals brings, so the crystal may be unstable against one.", "The values with spin–orbit coupling rest on a further run, with no atom moved and the spins started along c. All the others leave it out. In our tests on six compounds, our DFT code and VASP differed by 0.01 eV per atom on average in the coupling's effect on the formation energy.", "The hull is built from a list of measured and predicted phases of these elements, in the same method. Most of those were relaxed by a learned potential and then loosely by DFT, which in a few left the potential's cell as it was.", "In our tests the cohesive energies of 22 transition metals missed by 0.4 eV per atom on average, and a compound carries its elements' errors in proportion.", "The states at the Fermi level are averaged over about 0.1 eV.", "A label such as Ni1 counts that element's sites, in the structure's order.", "The formation energy is relative to fcc Ca, double hcp La, ferromagnetic fcc Ni and fcc Pt.", "Our list of phases has no other structure of this formula, so none was compared.", "r²SCAN can give a metal moments that are too large, or that the real one lacks, and can choose the wrong order."], "structure": {"cell": {"a": 5.44, "c": 25.032}, "sites": [["Ca", "3a", 0, 0, 0], ["La", "6c", 0, 0, 0.1389], ["Ni", "3b", 0, 0, 0.5], ["Ni", "6c", 0, 0, 0.3326], ["Pt", "18h", 0.1668, 0.8332, 0.2527]], "relaxed_in": "r²SCAN", "before_relaxation": {"source": "a calculated one from the Open Quantum Materials Database", "space_group": "R-3m", "cell": {"a": 5.452, "c": 25.29}, "sites": [["Ca", "3a", 0, 0, 0], ["La", "6c", 0, 0, 0.1395], ["Ni", "3b", 0, 0, 0.5], ["Ni", "6c", 0, 0, 0.3327], ["Pt", "18h", 0.1665, 0.8335, 0.2521]]}}, "values": {"formation_energy_eV_per_atom": -0.783, "energy_above_hull_meV_per_atom": 76, "cohesive_energy_eV_per_atom": 5.62, "band_gap_eV": 0.0, "states_at_fermi_level_per_eV_per_atom": 0.5, "unenhanced_sommerfeld_coefficient_mJ_per_K2_per_mol_of_atoms": 1.18, "density_g_per_cm3": 12.93, "volume_Å3_per_atom": 17.82, "magnetic_order": "ferromagnetic", "kind_of_order_is_decided_in_this_method": true, "net_moment_μB_per_formula_unit": 1.6, "formation_energy_with_spin_orbit_eV_per_atom": -0.769, "band_gap_with_spin_orbit_eV": 0.0, "states_at_fermi_level_with_spin_orbit_per_eV_per_atom": 0.51, "dimensions_of_bonding": 3, "is_polar": false, "nearest_neighbours_Å": {"Ni–Pt": 2.54, "La–Pt": 3.09, "Ca–Ni": 3.14}, "neighbours": {"Ca": "6 Ni at 3.14 Å, 12 Pt at 3.39 Å and 2 La at 3.48 Å", "La": "9 Pt (6 at 3.09 and 3 at 3.25 Å), 3 Ni at 3.22 Å, 3 La at 3.44 Å and 1 Ca at 3.48 Å", "Ni1": "6 Pt at 2.67 Å and 6 La at 3.22 Å [icosahedron]", "Ni2": "6 Pt (3 at 2.54 and 3 at 2.57 Å), 3 Ca at 3.14 Å and 3 Ni at 3.14 Å", "Pt": "3 Ni (1 at 2.54, 1 at 2.57 and 1 at 2.67 Å), 4 Pt at 2.72 Å, 3 La (2 at 3.09 and 1 at 3.25 Å) and 2 Ca at 3.39 Å [icosahedron]"}, "lowest_mixture_of_other_formulas": [{"formula": "CaLaPt4", "space_group": "F-43m", "share_of_atoms": 0.5, "formation_energy_eV_per_atom": -1.112, "structure_is_from": "Alexandria"}, {"formula": "LaNi3Pt2", "space_group": "Cmmm", "share_of_atoms": 0.5, "formation_energy_eV_per_atom": -0.605, "structure_is_by_analogy": true}], "energy_above_that_mixture_meV_per_atom": 76}, "run_times": {"relaxation_and_ground_state": ["The learned potential PET-OMat, first guess at the structure, which DFT may not use (12 atoms): 8 s on 4 vCPUs (AMD EPYC).", "Our DFT code, r²SCAN single point, 6 runs (12 atoms): from 23 s (49 k-points, spin-polarised) to 81 s (196 k-points, spin-polarised, light settings) on 4 vCPUs (Intel Xeon), summing to 4.0 min.", "Our DFT code, r²SCAN single point, 10 runs (spin-polarised): from 23 s (12 atoms, 500 k-points) to 3.1 min (24 atoms, 225 k-points) on 16 vCPUs, summing to 13 min.", "Our DFT code, r²SCAN relaxation, 2 runs (spin-polarised): 17 s (12 atoms, 196 k-points, 5 steps) and 3.2 min (24 atoms, 225 k-points, 4 steps) on 16 vCPUs (Intel Xeon).", "Our DFT code, r²SCAN single point, 2 runs (24 atoms, spin-polarised, light settings): 43 s (100 k-points) and 44 s (98 k-points) on 16 vCPUs (AMD EPYC).", "Our DFT code, r²SCAN single point with band energies (12 atoms, 512 k-points, bands at 150 k-points, spin-polarised): 52 s on 16 vCPUs (Intel Xeon).", "Our DFT code, r²SCAN single point with density of states (12 atoms, 108 k-points, 864-point k-mesh for the density of states, spin-polarised): 21 s on 16 vCPUs (Intel Xeon).", "Our DFT code, r²SCAN+SOC single point with density of states (12 atoms, 108 k-points, 864-point k-mesh for the density of states): 70 s on 16 vCPUs (Intel Xeon).", "Together these used 5.7 vCPU-hours."]}}